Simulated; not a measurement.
{"formula": "GaGeF5", "space_group": "Immm", "property": "electronic permittivity and Born charges", "method": {"name": "HSE06 perturbation theory, with the ions held, on the structure from r²SCAN", "program": "dft", "known_error": "In our tests of HSE06 on 19 crystals without moments, the electronic permittivity was typically 2% from the measured one, and at worst 35% too low."}, "notes": ["The indices and the reflectance, at normal incidence, hold well below the gap and above the vibrations, and the polarisability is by Clausius and Mossotti's relation. A single permittivity is a mean over directions, and the single index and the reflectance follow from the mean electronic permittivity. The principal indices are listed lowest first, and the birefringence is their spread.", "Tensors have x along a and y in the plane of a and b, and a Born tensor is that of the atom at its site's listed position, with a row for each direction of the field. An element's sites are numbered in the structure's order.", "The remaining notes are on the crystal's structure and ground state.", "The gap of a halide in r²SCAN is typically 25 to 35% too narrow, by our tests."], "caution": "Some of these results are doubtful; see the notes after them.", "structure": {"cell": {"a": 3.815, "b": 6.523, "c": 7.962}, "sites": [["Ga", "2a", 0, 0, 0], ["Ge", "2c", 0.5, 0.5, 0], ["F", "2b", 0, 0.5, 0.5], ["F", "4g", 0, 0.2915, 0], ["F", "4i", 0, 0, 0.2342]], "relaxed_in": "r²SCAN", "starting_structure": "a calculated one from the Alexandria database"}, "values": {"electronic_permittivity": 2.54, "refractive_index": 1.59, "principal_refractive_indices": [1.552, 1.611, 1.615], "birefringence": 0.062, "reflectance_below_the_gap": 0.052, "electronic_polarisability_Å3_per_formula_unit": 8.01, "electronic_permittivity_tensor": [[2.59, 0, 0], [0, 2.41, 0], [0, 0, 2.61]], "born_charges_e": [{"site": "Ga", "mean": 3.51, "tensor": [[3.23, 0, 0], [0, 3.67, 0], [0, 0, 3.64]]}, {"site": "Ge", "mean": 3.21, "tensor": [[3.7, 0, 0], [0, 2.16, 0], [0, 0, 3.76]]}, {"site": "F1", "mean": -1.26, "tensor": [[-2.0, 0, 0], [0, -1.0, 0], [0, 0, -0.78]]}, {"site": "F2", "mean": -1.43, "tensor": [[-1.9, 0, 0], [0, -1.81, 0], [0, 0, -0.56]]}, {"site": "F3", "mean": -1.31, "tensor": [[-0.56, 0, 0], [0, -0.6, 0], [0, 0, -2.75]]}]}, "ground_state": {"method": "r²SCAN", "program": "dft", "energy_above_hull_meV_per_atom": 119, "magnetic_order": "none"}, "notes_on_the_results": {"notes": ["The structure's stability wasn't tested in HSE06. In r²SCAN a vibration at Γ is imaginary, at 161i cm⁻¹."]}, "run_times": {"this_property": ["HSE06 single point (7 atoms, 32 k-points): 4 s on 16 vCPUs (Intel Xeon).", "HSE06 DFPT permittivity and Born charges with their ground state (7 atoms, 32 k-points, further k-points of its own for the field's response): 24 s on 16 vCPUs (Intel Xeon).", "Together these used 7.5 vCPU-minutes."]}}